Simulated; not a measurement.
{"formula": "SiO2", "space_group": "P3_221", "property": "spin–orbit splittings at the band edges", "method": {"name": "r²SCAN with spin–orbit coupling", "program": "dft", "known_error": "In our tests on 11 semiconductors with no atom heavier than tellurium, r²SCAN's split-off energies were typically 5% under the measured ones (in Carrier and Wei, arXiv:cond-mat/0403409), while its gaps are usually too narrow, and its spin splittings have had only one test against measurement (Sakano et al., arXiv:1205.3005)."}, "notes": ["The bands, and so the gap, were made self-consistent with spin–orbit coupling, with no atom moved.", "Coordinates of k are in the reciprocal axes of the conventional cell.", "The remaining notes are on the crystal's structure and ground state.", "The gap in r²SCAN is typically 20 to 30% too narrow, by our tests."], "structure": {"cell": {"a": 4.922, "c": 5.417}, "sites": [["Si", "3a", 0.4692, 0, "2/3"], ["O", "6c", 0.1446, 0.7313, 0.5485]], "relaxed_in": "r²SCAN", "starting_structure": "a measured one from the Crystallography Open Database"}, "values": {"r²SCAN_gap_without_the_coupling_eV": 6.6, "r²SCAN_gap_with_the_coupling_eV": 6.6, "valence_top_at": "near k = (0.33, 0.32, 0)", "conduction_bottom_at": "Γ", "valence_spin_splitting_meV": 0, "conduction_spin_splitting_meV": 0, "conduction_spin_splitting_coefficient_α_eV_Å": "under 0.05"}, "measured": ["Measured: band gap 9.0 eV (quartz, approximate)."], "ground_state": {"method": "r²SCAN", "program": "dft", "energy_above_hull_meV_per_atom": 0, "magnetic_order": "none"}, "notes_on_the_results": {"notes": ["Without the coupling, neither edge is a threefold level that lies clear of the other bands, so no split-off energy is given.", "Spins at the valence edge: the band's two branches lie within 1 meV of each other. The edge is a valley away from the k-points at which time reversal makes them meet, so it has no Rashba coefficient.", "Spins at the conduction edge: the band's two branches lie within 1 meV of each other. Near Γ they have no splitting that is linear in k, or one with a coefficient under 0.05 eV Å."]}, "run_times": {"this_property": ["r²SCAN+SOC single point with band energies (9 atoms, 5×5×5 k-mesh, with a search for the band edges): 19 s on 16 vCPUs (AMD EPYC)."]}}